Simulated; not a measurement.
{"formula": "SnSb7", "space_group": "Pm", "property": "Mössbauer parameters", "of": {"nucleus": "119Sn"}, "method": {"name": "r²SCAN+rVV10", "program": "dft", "known_error": "In our tests its isomer shifts missed 27 measured ones by 0.12 mm/s on average, and its splittings were typically a quarter off, and too large for tin(II)."}, "notes": ["The parameters are for atoms at rest. Velocities are for the γ ray of 23.87 keV. The splitting has the sign of eQVzz, for the excited level's tabulated quadrupole moment Q of −132 mb (Stone, IAEA, INDC(NDS)-0833, 2021).", "The isomer shift is against CaSnO₃ or SnO₂, from the density at the nucleus by a straight line that is fitted to the measured shifts of 27 sites. How well it ranks similar crystals hasn't been tested.", "Spin–orbit coupling is left out, which can move the gradients at and beside Sn and Sb. In our tests it moved some heavy elements' by next to nothing, and Bi's in Bi₂Se₃ by over half."], "values": {"sites": {"Sn": {"isomer_shift_mm_per_s": 2.54, "quadrupole_splitting_mm_per_s": -0.42, "Vzz_1e21_V_per_m2": 5.06, "asymmetry": 0.08, "Vzz_axis": "along a (towards a neighbouring Sb)"}}}, "structure": {"cell": {"a": 6.232, "b": 4.284, "c": 9.166, "beta": 95.04}, "sites": [["Sn", "1a", 0, 0, 0], ["Sb", "1a", 0.0121, 0, 0.4996], ["Sb", "1a", 0.4788, 0, 0.5311], ["Sb", "1a", 0.4802, 0, 0.0343], ["Sb", "1b", 0.5153, 0.5, 0.7461], ["Sb", "1b", 0.5165, 0.5, 0.2471], ["Sb", "1b", 0.9772, 0.5, 0.7852], ["Sb", "1b", 0.984, 0.5, 0.2808]], "relaxed_in": "r²SCAN+rVV10", "starting_structure": "a guess, made by putting other elements into another crystal's structure, and relaxing or resizing it with learned potentials"}, "ground_state": {"method": "r²SCAN+rVV10", "program": "dft", "energy_above_hull_meV_per_atom": 7, "magnetic_order": "none"}, "notes_on_the_results": {"notes": ["By Löwdin's projections, Sn's valence shell holds 1.62 s and 2.42 p electrons, of which the p orbital along the axis of Vzz holds 0.79 electrons, and the two across it 0.82 each on average. These counts move charge from anions to cations, so they compare only between sites with like neighbours, and to about 0.03 electron. In our tests an imbalance of under 0.2 electron followed the gradient poorly. In a few test crystals an s electron was worth about +3.6 mm/s of shift, and a p electron −0.4."]}, "run_times": {"this_property": ["r²SCAN+rVV10 single point with electric field gradients, 2 runs (8 atoms): 29 s (800 k-points) and 47 s (1,664 k-points) on 16 vCPUs (AMD EPYC).", "r²SCAN+rVV10 single point (8 atoms, 400 k-points): 23 s on 16 vCPUs (AMD EPYC).", "Together these used 26 vCPU-minutes."]}}